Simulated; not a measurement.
{"formula": "BaZn3(CO3)4", "space_group": "R32", "property": "piezoelectric response", "method": {"name": "r²SCAN, from the Berry phases and stresses of strained cells, the Born charges and the vibrations at Γ, at 0 K", "program": "dft", "known_error": "In our tests of r²SCAN on three crystals like wurtzite, d₃₃ was 2 to 20% from the measured one, and a soft crystal's coefficients, or those whose electrons' and atoms' parts largely cancel, can be much further off."}, "notes": ["The remaining notes are on the crystal's structure and ground state.", "The gap in r²SCAN is typically 20 to 30% too narrow, by our tests."], "values": {"largest_longitudinal_e_C_per_m2": null, "largest_longitudinal_d_pC_per_N": null, "largest_shear_d_pC_per_N": null, "size_of_hydrostatic_d_pC_per_N": null, "largest_longitudinal_g_mV_m_per_N": null, "largest_thickness_coupling_k2_percent": null, "largest_shear_thickness_coupling_k2_percent": null, "largest_clamped_film_e31f_C_per_m2": null, "largest_harvesting_figure_GPa": null, "e_C_per_m2": null, "d_pC_per_N": null}, "structure": {"cell": {"a": 9.662, "c": 8.147}, "sites": [["Ba", "3a", 0, 0, 0], ["Zn", "9d", 0.5454, 0, 0], ["C", "3b", 0, 0, 0.5], ["C", "9e", 0.4519, 0, 0.5], ["O", "9e", 0.5874, 0, 0.5], ["O", "9e", 0.8661, 0, 0.5], ["O", "18f", 0.0093, 0.2131, 0.1995]], "relaxed_in": "r²SCAN", "starting_structure": "a calculated one from the Alexandria database"}, "ground_state": {"method": "r²SCAN", "program": "dft", "energy_above_hull_meV_per_atom": 55, "magnetic_order": "none"}, "notes_on_the_results": {"notes": ["No reliable coefficients were found. A vibration at Γ is imaginary, at 34i cm⁻¹, so in r²SCAN the crystal would distort, unless zero-point motion or heat holds it. The response to a strain is given only at a minimum. That vibration's kinetic energy is 41% Ba, 41% O and 14% Zn. Moving the atoms along the vibration at 34i cm⁻¹ would lower the space group to R3."]}, "run_times": {"this_property": ["r²SCAN DFPT Γ-point phonons, permittivity and Born charges with their ground state (20 atoms, 54 k-points, further k-points of its own for the field's response): 81 s on 16 vCPUs (Intel Xeon)."]}}